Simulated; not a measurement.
{"formula": "NiRh3B3", "space_group": "R-3", "property": "plasma frequency and Fermi velocity", "method": {"name": "r²SCAN", "program": "The DFT code and BoltzTraP2 26.3.1", "known_error": "In our tests on 28 metals, its plasma frequencies missed the measured ones by 13% in the median and were mostly too high, most of all in the magnets Fe and FeSn, at 1.7 and 2.6 times the measured."}, "notes": ["BoltzTraP2 interpolated the bands from 736 irreducible k-points. The sums over the Fermi surface are at 300 K, without spin–orbit coupling. The plasma frequency is Drude's, unscreened. All electrons are taken to have one mean free path λ, which isn't calculated. Correlations that make electrons heavier are left out."], "values": {"plasma_frequency_eV": 3.13, "rms_fermi_velocity_1e5_m_per_s": 3.47, "resistivity_times_mean_free_path_1e-16_ohm_m2": 18.8, "lowest_plasma_frequency_eV": 3.04, "highest_plasma_frequency_eV": 3.3, "resistivity_times_mean_free_path_along_best_axis_1e-16_ohm_m2": 16.4, "resistivity_times_mean_free_path_along_worst_axis_1e-16_ohm_m2": 20.2}, "structure": {"cell": {"a": 6.433, "c": 12.094}, "sites": [["Ni", "6c", 0, 0, 0.1944], ["Rh", "18f", 0.0371, 0.2807, 0.5952], ["B", "18f", 0.0157, 0.5957, 0.5653]], "relaxed_in": "r²SCAN", "starting_structure": "a calculated one from the Alexandria database"}, "ground_state": {"method": "r²SCAN", "program": "dft", "energy_above_hull_meV_per_atom": 45, "magnetic_order": "none"}, "notes_on_the_results": {"notes": ["The plasma frequency is 3.04 eV in the ab plane and 3.30 along c, with a root mean square of 3.13. On their own k-mesh, these sums have 0.32 states per eV and atom at the Fermi level.", "The resistivity times λ is 20.2 × 10⁻¹⁶ Ω m² in the ab plane and 16.4 along c, with a harmonic mean of 18.8."]}, "run_times": {"this_property": ["r²SCAN single point with band energies, 5 runs (14 atoms, 7×7×7 k-mesh): from 5 s (bands at 103 k-points) to 17 s (bands at 320 k-points) on 16 vCPUs, summing to 62 s.", "BoltzTraP2, band interpolation and Boltzmann transport, 3 runs (14 atoms, 6 bands): from 3 s (103 irreducible k-points) to 5 s (736 irreducible k-points) on 4 vCPUs (Intel Xeon), summing to 11 s.", "Together these used 17 vCPU-minutes."]}}